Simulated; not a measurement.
{"formula": "MgAgP", "space_group": "P6_3/mmc", "property": "relaxed structure and formation energy", "method": {"name": "r²SCAN", "program": "dft", "known_error": "On compounds other than oxides and halides in our tests, it missed measured formation enthalpies by 0.06 eV per atom and volumes by 1.6% on average. Its competing phases and elements may have used any of our builds. Put on one zero, their energies agreed within 0.13 meV per atom in nine of ten, but about one magnetic run in fifty ended in another state."}, "notes": ["A learned potential took the relaxation's first steps, and DFT finished it. No distortion of lower symmetry was looked for, except any that an order of spins or orbitals brings, so the crystal may be unstable against one.", "The hull is built from a list of measured and predicted phases of these elements, in the same method. Most of those were relaxed by a learned potential and then loosely by DFT, which in a few left the potential's cell as it was.", "In our tests the cohesive energies of 22 transition metals missed by 0.4 eV per atom on average, and a compound carries its elements' errors in proportion.", "The formation energy is relative to hcp Mg, fcc Ag and black P (measured enthalpies usually start from red P or else from white P, which lies higher)."], "caution": "Some of these results are doubtful; see the notes after them.", "structure": {"cell": {"a": 4.246, "c": 6.95}, "sites": [["Mg", "2a", 0, 0, 0], ["Ag", "2c", "1/3", "2/3", 0.25], ["P", "2d", "1/3", "2/3", 0.75]], "relaxed_in": "r²SCAN", "before_relaxation": {"source": "a guess, made by putting other elements into another crystal's structure, and relaxing or resizing it with learned potentials", "space_group": "P6_3/mmc", "cell": {"a": 4.234, "c": 6.865}, "sites": [["Mg", "2a", 0, 0, 0], ["Ag", "2c", "1/3", "2/3", 0.25], ["P", "2d", "1/3", "2/3", 0.75]]}}, "values": {"formation_energy_eV_per_atom": -0.195, "energy_above_hull_meV_per_atom": 284, "cohesive_energy_eV_per_atom": 2.85, "band_gap_eV": 0.0, "states_at_fermi_level_per_eV_per_atom": 0.014, "unenhanced_sommerfeld_coefficient_mJ_per_K2_per_mol_of_atoms": 0.03, "density_g_per_cm3": 4.99, "volume_Å3_per_atom": 18.08, "magnetic_order": "none", "dimensions_of_bonding": 3, "is_polar": false, "nearest_neighbours_Å": {"Ag–P": 2.45, "Mg–Ag": 3.0}, "neighbours": {"Mg": "6 Ag at 3.00 Å, 6 P at 3.00 Å and 2 Mg at 3.48 Å [MgP₆ octahedron]", "Ag": "3 P at 2.45 Å and 6 Mg at 3.00 Å [AgP₃ trigonal plane]", "P": "3 Ag at 2.45 Å and 6 Mg at 3.00 Å"}, "lowest_mixture_of_other_formulas": [{"formula": "Mg3P2", "space_group": "Ia-3", "share_of_atoms": 0.5, "formation_energy_eV_per_atom": -0.824, "structure_is_from": "the Materials Project"}, {"formula": "Ag", "share_of_atoms": 0.333}, {"formula": "MgP4", "space_group": "P2_1/c", "share_of_atoms": 0.167, "formation_energy_eV_per_atom": -0.399, "structure_is_from": "the Materials Project"}], "energy_above_that_mixture_meV_per_atom": 284}, "notes_on_the_results": {"notes": ["The states at the Fermi level are averaged over about 0.1 eV. The mesh of k-points doesn't resolve so few, so they and the Sommerfeld coefficient are only rough.", "Through its 6 P, Mg shares faces with 2 Mg, edges with 6 Mg and 6 Ag, and corners with 12 Mg (Mg–P–Mg 132°) and 6 Ag. Through its 3 P, Ag shares edges with 6 Mg, and corners with 6 Mg and 6 Ag (Ag–P–Ag 120°).", "Another structure of this formula, one built by analogy with a form of MgCuP, in space group Pnma, lies 160 meV per atom below the crystal. That structure has a formation energy of −0.354 eV per atom and 17.5 Å³ per atom, and is listed with 12 atoms in its primitive cell. On its own mesh of k-points, that structure's gap is zero in r²SCAN.", "The relaxed crystal is itself among the listed phases, one built by analogy with a form of SrAgP.", "No lower state came from starting with parallel spins.", "It has no gap, as the valence and conduction bands overlap, by at least 0.07 eV.", "Its bands, in r²SCAN, touch or overlap only slightly, and that functional can close a real gap."]}, "run_times": {"relaxation_and_ground_state": ["The learned potential PET-MAD, first guess at the structure, which DFT may not use (6 atoms): 12 s on 4 vCPUs (AMD EPYC).", "r²SCAN single point, 5 runs (6 atoms): from 9 s (405 k-points, light settings) to 14 s (1,008 k-points) on 4 vCPUs (Intel Xeon), summing to 58 s.", "r²SCAN relaxation (6 atoms, 486 k-points, 6 steps): 21 s on 4 vCPUs (Intel Xeon).", "r²SCAN single point with band energies, 3 runs (6 atoms, 486 k-points): from 9 s (bands at 9 k-points) to 20 s (bands at 188 k-points) on 4 vCPUs (Intel Xeon), summing to 39 s.", "r²SCAN single point with band energies (6 atoms, 486 k-points, bands at 502 k-points): 7 s on 16 vCPUs (Intel Xeon).", "Together these used 11 vCPU-minutes."]}}